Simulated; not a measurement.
{"formula": "RbH2Cl3", "space_group": "C2/c", "property": "lattice thermal conductivity", "of": {"temperature_K": 600}, "method": {"name": "the phonons' Boltzmann equation with three-phonon, four-phonon and isotope scattering, and wave-like tunnelling between branches, on forces from r²SCAN", "program": "The DFT code, phono3py 4.13 and FourPhonon 1.3, with our own scripts for the force constants", "known_error": "In our tests near 300 K, some in PBEsol, crystals that were too anharmonic for this method or had imaginary modes came out at 0.3 to 4 times the measured value."}, "notes": ["The crystal is taken as perfectly ordered, and any mixing of its elements on one kind of site, as in a solid solution, would usually lower the conductivity, and greatly if their masses differ widely.", "An element's sites are numbered in the order in which the structure lists them.", "Wavevectors q are in the reciprocal axes of the conventional cell.", "The remaining notes are on the crystal's structure and ground state.", "The gap of a halide in r²SCAN is typically 25 to 35% too narrow, by our tests."], "caution": "Some of these results are doubtful; see the notes after them.", "values": {"conductivity_W_per_m_K": null}, "structure": {"cell": {"a": 11.002, "b": 8.003, "c": 7.123, "beta": 112.91}, "sites": [["Rb", "4e", 0, 0.2308, 0.25], ["H", "8f", 0.1206, 0.332, 0.7286], ["Cl", "4e", 0, 0.8214, 0.25], ["Cl", "8f", 0.1972, 0.4456, 0.6803]], "relaxed_in": "r²SCAN", "starting_structure": "a guess, made by putting other elements into another crystal's structure, and relaxing or resizing it with learned potentials"}, "ground_state": {"method": "r²SCAN", "program": "dft", "energy_above_hull_meV_per_atom": 2, "magnetic_order": "none"}, "notes_on_the_results": {"notes": ["The conductivity isn't settled, since in displacements as large as thermal motion's at 600 K the cubic forces are 48.7% of the harmonic ones, and we trust force constants of the lattice at rest only up to 30%. The fitted force constants give no imaginary phonon.", "Its phonons' widths are on average 83.0% of their frequencies, counting none as over 100%, where we trust this perturbation theory only up to 8%. Without four-phonon scattering, whose calculated rates are unsure once they are so high, the mean width would be 19.7%. The solution itself came to 1.27 W/(m K), as a mean over directions. That and the figures below may be far off, and count as no values. In our tests, crystals that were too anharmonic mostly came out at 0.4 to 0.9 times their measured conductivities, but CuI at 4 times. The force constants were fitted to the forces in 118 randomly displaced supercells, with Born charges found by perturbation theory with r²SCAN.", "By direction, the solution came to 1.95 W/(m K) along a, 1.60 along b and 0.87 along c, and its principal values are 0.13, 1.60 and 2.08. The lowest lies 15° from the normal to a and b.", "The heat capacity is 1.49 MJ/(m³ K). In displacements as large as classical thermal motion's, the cubic forces are 49% of the harmonic ones. The strongest bonds set that figure, which says little of a loosely held atom. Over all the modes, most of which carry little heat, the phonons' widths are on average 83.0% of their frequencies, and would be 19.7% without four-phonon scattering. Four-phonon collisions make 49% of the scattering of those that carry the heat.", "Half of the heat is carried by phonons below 21 cm⁻¹, and nine tenths below 74, in a spectrum that reaches 2055 and whose widest gap runs from 750 to 1720. Half is carried by free paths of over 1.4 nm, in modes that hold 0.65% of the heat capacity. Half is carried by phonons that are faster than 1.5 km/s, and half by those that live longer than 0.82 ps. These medians follow whichever modes still carry the heat, so more scattering can raise them. Those figures are of the mean over directions. In the worst one, half of the heat is carried by modes that hold 0.63% of the heat capacity, and the carriers' velocities have a median component that way of 0.78 km/s, and their lifetimes a median of 0.66 ps. In the best, those are 0.39%, 1.4 km/s and 0.83 ps.", "By frequency, in steps of 20 cm⁻¹ from zero, the shares of the heat are 49, 35, 4, 3, 4 and 1%, with 4% above 120. By branch, counted from the lowest at each wavevector, the first 6 carry 33, 29, 22, 1, 1 and 1%, and the other 30 together 14%.", "These are the 8 modes with the largest shares of the heat on this mesh of 810 wavevectors, each with its number of equivalent wavevectors, its frequency, speed and lifetime, and their joint share: branch 3 at q = (0, 1/9, 0), ×2, 12 cm⁻¹, 2.6 km/s, 4.5 ps, 3.2%; branch 3 at q = (0, 1/9, 1/9), ×4, 18 cm⁻¹, 2.6 km/s, 1.5 ps, 2.4%; branch 2 at q = (1/5, 1/9, 0), ×4, 11 cm⁻¹, 1.5 km/s, 4.0 ps, 2.2%; branch 1 at q = (1/5, 1/9, −1/9), ×4, 11 cm⁻¹, 1.7 km/s, 3.0 ps, 2.2%; branch 1 at q = (0, 0, 1/9), ×2, 5 cm⁻¹, 1.1 km/s, 12 ps, 2.2%; branch 2 at q = (0, 0, 1/9), ×2, 6 cm⁻¹, 1.2 km/s, 9.5 ps, 2.0%; branch 3 at q = (1/5, 0, 0), ×2, 18 cm⁻¹, 2.7 km/s, 1.7 ps, 1.9%; branch 1 at q = (1/5, 1/9, 0), ×4, 7 cm⁻¹, 1.2 km/s, 5.0 ps, 1.9%. The modes nearest Γ also stand for the longer waves that the mesh misses, so their shares, and those of the lowest frequencies, depend on the mesh. The four-phonon rates are sampled at random, so the lifetime and share of a mode that is scattered mostly that way can be far off.", "It would be 6% higher without four-phonon scattering, the same with one isotope of each element, and the same by relaxation times. Tunnelling between modes gives 96% of it, or 1.2 W/(m K), which is left out of the shares of the heat above. In grains of 100 nm, whose walls scatter every phonon, it is 1.27 W/(m K), or 100% as much. That includes 1.2 W/(m K) of tunnelling, which was calculated again with the walls' scattering added to the modes' widths. Of the heat in those grains, tunnelling aside, half is carried below 21 cm⁻¹ and nine tenths below 76, and the lowest three branches carry 82%. With tunnelling, the conductivity within such a grain is 1.94 W/(m K) along a, 1.60 along b and 0.87 along c. Tunnelling isn't calculated again for the mean values without four-phonon scattering and with one isotope of each element, but is held at 1.2 W/(m K).", "By the fitted force constants, the lowest optical mode at Γ is 33 cm⁻¹, with 58% of its kinetic energy on Cl (29% on Cl1 and 29% on Cl2) and 40% on Rb; and the lowest mode of the waves that double the cell, at q = (0, 0, 1/2), is 16 cm⁻¹, with 59% of its kinetic energy on Cl (38% on Cl2 and 20% on Cl1) and 40% on Rb. Under 40 cm⁻¹ the fit can be off by tens of cm⁻¹, and can hide a weak instability. A mode can be low because its atoms are heavy, so these shares needn't show which atom is held most loosely.", "At 600 K its phonons are strongly damped. Heat then also shifts their frequencies, which is left out, and can change the value by a third or more. The widths and the four-phonon share may be too high, and the conductivity too low, since the crystal has stiff bonds, with phonons up to 2055 cm⁻¹, and where such bonds swing, as in a molecular ion, this method can overstate four-phonon scattering. Hydrogen's zero-point motion is large, and its effect on the force constants is left out. In our test, r²SCAN gave LiH 1.5 times its measured conductivity, and NaH 3 times a pressed pellet's.", "In its harmonic spectrum, by frozen waves, a mode at Γ or on the zone's boundary is too soft, beside the calculation's noise, to be sure of its frequency or that it's real."]}, "run_times": {"this_property": ["Drawing of randomly displaced supercells: 1 s on 4 vCPUs (Intel Xeon).", "r²SCAN single point, 62 runs: from 6 s to 24 s (both of those: 60 atoms, 4 k-points) on 16 vCPUs, summing to 10 min.", "r²SCAN single point, 60 runs: from 7 s (36 atoms, 4 k-points) to 29 s (36 atoms, 2×2×2 k-mesh) on 4 vCPUs (Intel Xeon), summing to 17 min.", "r²SCAN DFPT permittivity and Born charges with their ground state (12 atoms, 36 k-points, further k-points of its own for the field's response): 13 s on 16 vCPUs (Intel Xeon).", "phono3py and FourPhonon, phonon Boltzmann transport with three-phonon scattering and randomly sampled four-phonon processes, after a fit of force constants to given forces (12 atoms, 810 three-phonon q-points): 4.7 min on 16 vCPUs (AMD EPYC).", "Together these used 5.2 vCPU-hours."]}}